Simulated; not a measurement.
{"series": "Binding of I⁻, to give Ru(III) with n × iodide, at a net charge of +3 − n", "what_changes": "the number of ligands, n", "about": "These values are gathered from the members' own records, and the series may have further members that aren't given here. A pair of members is compared in the methods that have both. The methods disagree on it if two put it in opposite orders, each by more than any stated margin, and it's otherwise too close to tell if one is within that margin. Signs are counted likewise. A percentage is null where the mean size is within the margin. Agreement between methods doesn't show that they're right.", "quantities": [{"quantity": "log₁₀ K of binding, with 12 outer waters", "methods_and_checks": ["Single points in def2-TZVPD and SMD water, with any CCSD(T) in a local approximation (DLPNO) and near its basis limit, on B3LYP-D4's structures and vibrations of the lowest forms that a learned potential proposed, at 25 °C. Any CCSD(T) has ωB97M-V's outer waters. All methods share their arrangements, which scatter by about 6 kJ/mol a solute, so small differences between members may be chance. Against 553 binding constants that were measured, or follow from measured constants, ωB97M-V's values with 12 outer waters were 2.5 powers of ten off on average (50% of their mean size), with a mean error of +1.8. The other methods' average misses were: PBE0-D3(BJ) 3.3, r²SCAN-D4 2.9, CCSD(T) 2.5 (on 131). Between like-charged cases that differ only in the ion or the ligand, the 2741 changes were off by 67% of their measured mean size, and 92% of the 1754 of a power of ten or more had the right sign. Within one oxidation state, the 2708 changes were off by 67% of their measured mean size, and 92% of the 1736 of a power of ten or more had the right sign. The check of ωB97M-V, whose marks were 2 powers of ten, 50% and 85%, was missed."], "members": [{"member": "n = 1", "note": "[Ru(H₂O)₆]³⁺ + I⁻ ⇌ [RuI(H₂O)₅]²⁺ + H₂O.", "ωB97M-V": 2.3, "PBE0-D3(BJ)": 3.0, "r²SCAN-D4": 3.1}, {"member": "n = 2", "note": "[RuI(H₂O)₅]²⁺ + I⁻ ⇌ [RuI₂(H₂O)₄]⁺ + H₂O.", "ωB97M-V": 1.1, "PBE0-D3(BJ)": 3.2, "r²SCAN-D4": 2.4}], "agreement": {"margin": 0.5, "all methods": {"on_each_member's_sign": {"agree": 2, "disagree": 0}, "on_each_pair's_order": {"agree": 0, "disagree": 0, "too_close_to_tell": 1}}, "PBE0-D3(BJ) against ωB97M-V": {"on_each_member's_sign": {"agree": 2, "disagree": 0}, "on_each_pair's_order": {"agree": 0, "disagree": 0, "too_close_to_tell": 1}, "mean_difference": 1.4, "mean_absolute_difference_as_percent_of_the_mean_size": 82.4, "mean_absolute_difference_in_changes_between_members_as_percent_of_their_mean_size": 116.7}, "r²SCAN-D4 against ωB97M-V": {"on_each_member's_sign": {"agree": 2, "disagree": 0}, "on_each_pair's_order": {"agree": 1, "disagree": 0}, "mean_difference": 1.05, "mean_absolute_difference_as_percent_of_the_mean_size": 61.8, "mean_absolute_difference_in_changes_between_members_as_percent_of_their_mean_size": 41.7}}}, {"quantity": "log₁₀ K of binding, with no outer waters", "methods_and_checks": ["Single points in def2-TZVPD and SMD water, with any CCSD(T) in a local approximation (DLPNO) and near its basis limit, on B3LYP-D4's structures and vibrations of the lowest forms that a learned potential proposed, at 25 °C. Each species' form was chosen by ωB97M-V, allowing for outer waters, and so needn't be its lowest without them, or in another method. Against 553 binding constants that were measured, or follow from measured constants, ωB97M-V's values with no outer waters were 9.3 powers of ten off on average (185% of their mean size), with a mean error of +9.3. The other methods' average misses were: PBE0-D3(BJ) 10.0, r²SCAN-D4 10.1, LC-ωPBE-D3(BJ) 10.4, CCSD(T) 9.1 (on 188). Between like-charged cases that differ only in the ion or the ligand, the 2741 changes were off by 121% of their measured mean size, and 93% of the 1754 of a power of ten or more had the right sign. Within one oxidation state, the 2708 changes were off by 120% of their measured mean size, and 93% of the 1736 of a power of ten or more had the right sign. The check of ωB97M-V, whose marks were 2 powers of ten, 50% and 85%, was missed."], "members": [{"member": "n = 1", "note": "[Ru(H₂O)₆]³⁺ + I⁻ ⇌ [RuI(H₂O)₅]²⁺ + H₂O.", "ωB97M-V": 9.3, "PBE0-D3(BJ)": 11.3, "r²SCAN-D4": 11.4, "LC-ωPBE-D3(BJ)": 9.7}, {"member": "n = 2", "note": "[RuI(H₂O)₅]²⁺ + I⁻ ⇌ [RuI₂(H₂O)₄]⁺ + H₂O.", "ωB97M-V": 8.0, "PBE0-D3(BJ)": 9.8, "r²SCAN-D4": 8.7, "LC-ωPBE-D3(BJ)": 9.4}], "agreement": {"margin": 0.5, "all methods": {"on_each_member's_sign": {"agree": 2, "disagree": 0}, "on_each_pair's_order": {"agree": 0, "disagree": 0, "too_close_to_tell": 1}}, "PBE0-D3(BJ) against ωB97M-V": {"on_each_member's_sign": {"agree": 2, "disagree": 0}, "on_each_pair's_order": {"agree": 1, "disagree": 0}, "mean_difference": 1.9, "mean_absolute_difference_as_percent_of_the_mean_size": 22.0, "mean_absolute_difference_in_changes_between_members_as_percent_of_their_mean_size": 15.4}, "r²SCAN-D4 against ωB97M-V": {"on_each_member's_sign": {"agree": 2, "disagree": 0}, "on_each_pair's_order": {"agree": 1, "disagree": 0}, "mean_difference": 1.4, "mean_absolute_difference_as_percent_of_the_mean_size": 16.2, "mean_absolute_difference_in_changes_between_members_as_percent_of_their_mean_size": 107.7}, "LC-ωPBE-D3(BJ) against ωB97M-V": {"on_each_member's_sign": {"agree": 2, "disagree": 0}, "on_each_pair's_order": {"agree": 0, "disagree": 0, "too_close_to_tell": 1}, "mean_difference": 0.9, "mean_absolute_difference_as_percent_of_the_mean_size": 10.4, "mean_absolute_difference_in_changes_between_members_as_percent_of_their_mean_size": 76.9}}}, {"quantity": "the product's shortest bond from the centre to that ligand, in Å", "methods_and_checks": ["B3LYP-D4 in C-PCM water, with no outer waters. Each species' form was chosen by ωB97M-V, allowing for outer waters, and so needn't be its lowest without them, or in another method."], "members": [{"member": "n = 1", "note": "In [RuI(H₂O)₅]²⁺.", "B3LYP-D4": 2.655}, {"member": "n = 2", "note": "In [RuI₂(H₂O)₄]⁺.", "B3LYP-D4": 2.753}]}]}